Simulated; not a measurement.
{"formula": "HoBiCd2O6", "space_group": "R3", "property": "refractive index and optical absorption", "method": {"name": "r²SCAN by independent particles, moved to HSE06's gap, without excitons, local fields, phonons or spin–orbit coupling", "program": "our DFT code", "known_error": "We have no test with 4f electrons held in the core, and in our tests on 54 other crystals with direct gaps over 1.2 eV, it missed the refractive index measured below the gap by 3% on average."}, "notes": ["If p, d or f levels of Bi form a band edge, spin–orbit coupling mixes them, which can brighten a weak or forbidden transition, though not one that parity forbids. The 4f electrons of Ho are held in the core, so every transition from or to them is missing, and the real crystal can absorb light below these onsets.", "The onsets share the error of HSE06's gap. In our tests on six semiconductors with 4f electrons in the core, HSE06's gap was narrower than the measured one, mostly an edge of absorption, by 0.35 eV on average and by up to 0.6.", "The remaining notes are on the crystal's structure and ground state.", "Ho is calculated as trivalent, with its 4f electrons held in the core, so their moment and levels are left out. Its PAW file is pslibrary's, regenerated with an added f projector that was set by agreement with VASP.", "The gap of an oxide of Zn, Cd, In or tetravalent Sn in r²SCAN is often half the real one.", "The ground state's values with spin–orbit coupling are our DFT code's without it, plus the changes that VASP finds in r²SCAN, since our DFT code can't add it with our PAW files that hold 4f electrons in the core."], "values": {"refractive_index_at_long_wavelengths": 2.11, "electronic_permittivity": 4.44, "refractive_index_at_589_nm": 2.2, "refractive_index_at_589_nm_by_polarisation": {"across c": 2.21, "along c": 2.17}, "birefringence_at_long_wavelengths": 0.045, "birefringence_at_589_nm": 0.047, "abbe_number": null, "onset_of_direct_absorption_at_1_per_μm_eV": 3.1, "onset_above_band_gap_eV": 0.57, "onset_of_direct_absorption_at_10_per_μm_eV": 3.59, "direct_absorption_at_589_nm_per_μm": 0, "efficiency_of_an_ideal_solar_cell_0.5_μm_thick_by_direct_absorption_percent": 4.2}, "structure": {"cell": {"a": 5.676, "c": 14.842}, "sites": [["Ho", "3a", 0, 0, 0], ["Bi", "3a", 0, 0, 0.495], ["Cd", "3a", 0, 0, 0.2762], ["Cd", "3a", 0, 0, 0.7794], ["O", "9b", 0.0482, 0.3409, 0.5657], ["O", "9b", 0.0572, 0.6903, 0.07]], "relaxed_in": "r²SCAN", "starting_structure": "a calculated one from the Alexandria database"}, "ground_state": {"method": "r²SCAN", "program": "our DFT code", "energy_above_hull_meV_per_atom": 0, "magnetic_order_without_4f_moments": "none"}, "notes_on_the_results": {"notes": ["Every transition is moved up by 0.96 eV, which makes the least direct gap 2.53 eV, as in HSE06. That is also its band gap.", "The transition across r²SCAN's least direct gap, at Γ, is weak: its Kane energy 2|p|²/m is 0.05 eV, as a mean over polarisations (0.07 across c and 0.00 along c). That is summed over the 2 transitions within about 0.03 eV of the lowest. The first transition at that point whose mean Kane energy is 1 eV or more lies 0.60 eV higher.", "Direct absorption that is under 1 per μm, but can still matter in a thick piece, begins at the least direct gap of 2.53 eV.", "The polarisations' onsets lie close together: their spread, from where one reaches 1 per μm to where all do, is 0.04 eV.", "Up to 10 eV, the mean ε₂, smoothed by 0.1 eV, has peaks of 3.6 at 4.2 eV, 5.2 at 7.4 eV and 4.9 at 9.3 eV.", "The mean index rises by 0.0862 from 656 to 486 nm, for an Abbe number of 13.9, which doesn't count, since the crystal absorbs at or near those wavelengths.", "Sunlight (AM1.5G) offers 5.8 mA/cm² above the band gap of 2.53 eV, of which a film 500 nm thick on a mirror, with no reflection at its front, absorbs 2.1. With only the radiative loss of a perfect absorber with that gap, a film's efficiency would be 4.2%."]}, "run_times": {"this_property": ["Our DFT code, HSE06 single point (10 atoms, 4×4×4 k-mesh): 20 s on 16 vCPUs (Intel Xeon).", "Our DFT code, r²SCAN single point with independent-particle optics (10 atoms, 5×5×5 k-mesh, 87 bands, k·p interpolation between the k-points): 49 s on 4 vCPUs (Intel Xeon).", "Our DFT code, r²SCAN single point with independent-particle optics (10 atoms, 5×5×5 k-mesh, 1 k-point for the optics, 20 empty bands): 17 s on 4 vCPUs (Intel Xeon).", "Together these used 9.7 vCPU-minutes."]}}